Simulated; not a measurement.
{"formula": "Mo5Sb4", "space_group": "I4/m", "property": "Mössbauer parameters", "of": {"nucleus": "121Sb"}, "method": {"name": "r²SCAN", "program": "dft", "known_error": "In our tests its isomer shifts missed 16 measured ones by 0.5 mm/s on average, and its quadrupole couplings missed 83 measured ones of various elements, three of them Sb's, by 10% in the median."}, "notes": ["The parameters are for atoms at rest. Velocities are for the γ ray of 37.13 keV. The coupling is eQVzz, for the ground level's tabulated quadrupole moment Q of −543 mb (Stone, IAEA, INDC(NDS)-0833, 2021).", "The isomer shift is against InSb, from the density at the nucleus by a straight line that is fitted to the measured shifts of 16 sites. In our tests that line put InSb itself at +0.47 mm/s, and not at zero. How well it ranks similar crystals hasn't been tested.", "Spin–orbit coupling is left out, which can move the gradients at and beside Sb. In our tests it moved some heavy elements' by next to nothing, and Bi's in Bi₂Se₃ by over half."], "structure": {"cell": {"a": 10.153, "c": 3.458}, "sites": [["Mo", "2a", 0, 0, 0], ["Mo", "8h", 0.3088, 0.3852, 0], ["Sb", "8h", 0.0625, 0.289, 0]], "relaxed_in": "r²SCAN", "starting_structure": "a calculated one from the Alexandria database"}, "values": {"sites": {"Sb": {"isomer_shift_mm_per_s": 0.83, "quadrupole_coupling_mm_per_s": 8.47, "Vzz_1e21_V_per_m2": -19.3, "asymmetry": 0.35, "Vzz_axis": "at right angles to c (towards a neighbouring Mo)"}}}, "ground_state": {"method": "r²SCAN", "program": "dft", "energy_above_hull_meV_per_atom": 55, "magnetic_order": "none"}, "notes_on_the_results": {"notes": ["By Löwdin's projections, Sb's valence shell holds 1.53 s and 3.31 p electrons, of which the p orbital along the axis of Vzz holds 1.20 electrons, and the two across it 1.06 each on average. These counts move charge from anions to cations, so they compare only between sites with like neighbours, and to about 0.03 electron. In our tests an imbalance of under 0.2 electron followed the gradient poorly. In a few test crystals an s electron was worth about −19 mm/s of shift, and a p electron +1."]}, "run_times": {"this_property": ["r²SCAN single point with electric field gradients, 2 runs (9 atoms): 13 s (1,296 k-points) and 18 s (2,160 k-points) on 16 vCPUs (AMD EPYC).", "r²SCAN single point (9 atoms, 625 k-points): 29 s on 4 vCPUs (AMD EPYC).", "Together these used 10 vCPU-minutes."]}}